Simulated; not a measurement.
{"formula": "C8H15AlN4O8P2", "space_group": "P-1", "property": "effective masses", "method": {"name": "r²SCAN+rVV10 without spin–orbit coupling or phonons, as the bare bands' conductivity masses, averaged over each edge's carriers at 300 K", "program": "The DFT code and BoltzTraP2 26.3.1"}, "notes": ["A carrier's mass is the harmonic mean over directions.", "The distance to the next band is the least at one k-point, among the states within 0.1 eV of the edge.", "A density-of-states mass gives the effective density of states at 300 K, and can lie under the conductivity mass where a band isn't parabolic.", "Values are capped at 50 mₑ. A heavier mass is only rough, and the interpolation's noise can make it far too light.", "Coordinates of k are in the reciprocal axes of the conventional cell.", "The remaining notes are on the crystal's structure and ground state.", "The gap in r²SCAN+rVV10 is typically 20 to 30% too narrow, by our tests."], "caution": "Some of these results are doubtful; see the notes after them.", "values": {"electron_mass_mₑ": 9.6, "electron_masses_by_direction_mₑ": {"at 24° from [110]": 6.0, "at 21° from the normal to the ab plane": 11, "at 11° from [1−10]": 19}, "electron_density_of_states_mass_mₑ": 6.6, "effective_density_of_conduction_states_at_300_K_per_cm3": 4.3e+20, "conduction_bottom_at": "zone-boundary point k = (0, 0, 0.5)", "distance_to_the_next_conduction_band_eV": 0.01, "hole_mass_mₑ": 15, "hole_masses_by_direction_mₑ": {"along [10−1]": 5.2, "at 17° from [101]": "over 50", "at 12° from b": "over 50"}, "hole_density_of_states_mass_mₑ": 14, "effective_density_of_valence_states_at_300_K_per_cm3": 1.4e+21, "valence_top_at": "zone-boundary point k = (0.5, −0.5, 0)", "distance_to_the_next_valence_band_eV": 0.1}, "structure": {"cell": {"a": 8.422, "b": 9.465, "c": 9.988, "alpha": 109.28, "beta": 90.65, "gamma": 105.17}, "sites": [["Al", "2i", 0.2407, 0.4901, 0.4548], ["C", "2i", 0.0548, 0.9111, 0.7754], ["C", "2i", 0.1488, 0.8938, 0.8774], ["C", "2i", 0.1722, 0.1454, 0.933], ["C", "2i", 0.2174, 0.3152, 0.0085], ["C", "2i", 0.3193, 0.1327, 0.5659], ["C", "2i", 0.3289, 0.9936, 0.5712], ["C", "2i", 0.3871, 0.7399, 0.117], ["C", "2i", 0.5082, 0.8199, 0.2452], ["P", "2i", 0.0067, 0.3913, 0.6735], ["P", "2i", 0.4983, 0.3249, 0.2961], ["O", "2i", 0.0442, 0.7656, 0.3117], ["O", "2i", 0.0955, 0.3881, 0.5378], ["O", "2i", 0.1252, 0.5194, 0.8047], ["O", "2i", 0.1444, 0.5468, 0.3345], ["O", "2i", 0.3371, 0.3534, 0.3587], ["O", "2i", 0.3781, 0.6554, 0.5769], ["O", "2i", 0.4279, 0.5516, 0.7707], ["O", "2i", 0.4616, 0.1587, 0.1938], ["N", "2i", 0.0714, 0.068, 0.8123], ["N", "2i", 0.2204, 0.0409, 0.9743], ["N", "2i", 0.4216, 0.2469, 0.6808], ["N", "2i", 0.4358, 0.0261, 0.6892], ["H", "2i", 0.0179, 0.173, 0.3207], ["H", "2i", 0.0215, 0.1256, 0.7563], ["H", "2i", 0.1532, 0.3434, 0.1042], ["H", "2i", 0.1705, 0.7901, 0.8869], ["H", "2i", 0.1825, 0.3727, 0.9395], ["H", "2i", 0.249, 0.5328, 0.7933], ["H", "2i", 0.2501, 0.161, 0.4921], ["H", "2i", 0.2626, 0.7424, 0.1459], ["H", "2i", 0.2688, 0.8767, 0.5013], ["H", "2i", 0.3069, 0.0744, 0.063], ["H", "2i", 0.3498, 0.3607, 0.0436], ["H", "2i", 0.4178, 0.7963, 0.0375], ["H", "2i", 0.3875, 0.6188, 0.0695], ["H", "2i", 0.4354, 0.3662, 0.7107], ["H", "2i", 0.4709, 0.9466, 0.7266]], "relaxed_in": "r²SCAN+rVV10", "starting_structure": "a measured one from the Crystallography Open Database"}, "ground_state": {"method": "r²SCAN+rVV10", "program": "dft", "energy_above_hull_meV_per_atom": 117, "magnetic_order": "none"}, "notes_on_the_results": {"notes": ["The valence band comes within 0.02 eV of its top at the zone-boundary point k = (0, 0, 0.5) too.", "Holes, whose edge lies at the zone-boundary point k = (0.5, −0.5, 0): 5.17 mₑ along [10−1], 380 at 17° from [101] and 790 at 12° from b, with a harmonic mean of 15.2. Their band comes within 0.02 eV of that edge at the zone-boundary point k = (0, 0, 0.5), where the gap counts as direct. Their density-of-states mass, with all bands and valleys, is 14.3 mₑ. At the edge's own wavevector, the next band lies 0.23 eV lower. Among the states within 0.1 eV of the edge, that vertical distance falls to about 0.10 eV."], "on_the_method": {"known_error": "We have no test on bands as narrow as its electrons' and holes', whose masses depend strongly on the functional, and whose real carriers often hop as small polarons."}}, "run_times": {"this_property": ["r²SCAN+rVV10 single point with band energies, 5 runs (76 atoms, 18 k-points): from 8 s (bands at 1 k-point) to 95 s (bands at 320 k-points) on 16 vCPUs (AMD EPYC), summing to 5.0 min.", "BoltzTraP2, band interpolation and Boltzmann transport (76 atoms, 7 bands, 302 irreducible k-points): 3 s on 4 vCPUs (AMD EPYC).", "Together these used 79 vCPU-minutes."]}}